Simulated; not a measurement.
{"film": "amorphous Na₂Si₂O₅", "guest": "Sc", "charge": "+3", "method": "Plane-wave PAW DFT in our DFT code, at Γ, in fixed periodic cells with one added atom of the guest. Many starts were proposed by a learned potential, and r²SCAN found every structure here, with a cutoff of 330 eV, coarse grids and a held total spin. Energies are single points at those structures, with a free spin and the program's search for lower electronic states, in r²SCAN, r²SCAN+rVV10 and PBEsol at 570 eV, and in HSE06 and DD-PBE0 at 510 eV. (The cutoffs are smooth, and the program's warnings quote their upper ends, 10% higher.) Another method may prefer another site, spin or path than r²SCAN's. DD-PBE0 is PBE0 with 1/ε∞ of exact exchange, here 0.44. A full shell with a wide gap was tested for a magnetic state only in r²SCAN. There is no spin–orbit coupling, and no thermal or zero-point term. A cell's highest filled and lowest empty Kohn–Sham levels are given where they lie at the guest, shifted for its images, which can put them outside the gap.", "cells": "The film is modelled by 6 periodic cells, with no surface, which were chosen from 8 for a low energy, a wide gap and few dangling bonds. First the learned potential PET-MAD-S 1.6 quenched them from the melt at a median rate of about 70 K/ps, with springs to keep hot anions from pairing. r²SCAN, in an earlier build of our DFT code, then aged each by keeping whichever of over 100 local disturbances lowered it, and r²SCAN+rVV10 relaxed it to zero stress. This record uses 2 of them.", "check_against_measurements": "This film and charge haven't been checked. In the method's main check, which it missed, singly charged ions' barriers in SiO₂ and As₂Se₃ were about a quarter too low. Six looser comparisons were from 56% too low to 31% too high, and four disputed or doubtful measurements were missed by factors of 2 to 9.", "known_errors": "Cells' barriers scatter by a median 21% of their mean. A missed chain leaves a barrier too high, and a missed site too low. Searched twice as hard from another seed, 11 barriers under 2.8 eV moved by a mean of 7% (37% at worst). Higher ones are usually too high: 11 moved by a mean of 12% (39% at worst), mostly downwards. The RPA, at r²SCAN's structures, differed from 113 full shells' barriers by a mean of 4%, and VASP's r²SCAN from 14 barriers by 1%. In cells four times as large, 9 barriers at charge +1 moved by a mean of 1.4%, and 3 other saddles weren't found again. Real films have rarer and deeper traps, and other defects, than a few small cells do.", "film_alone": {"atoms_in_a_cell": {"Na": 24, "O": 60, "Si": 24}, "density_g_per_cm3": 2.49, "r²SCAN_permittivity_at_Γ_as_a_median_of_three_cells": {"static": 5.92, "optical": 2.27}, "gap_at_Γ_eV": {"r²SCAN": 4.28, "r²SCAN+rVV10": 4.16, "PBEsol": 3.69, "HSE06": 5.36, "DD-PBE0": 8.0}}, "definitions": "A cell's barrier is the highest top on the lowest chain of hops found that takes the guest from its lowest site to a site at least 10 Å away, and counts from the lowest site. The search, in r²SCAN, pulled the guest from the low sites in many directions, ran elastic bands between some of them, converged the saddles that mattered, and relaxed to both sides of each. The other methods were run only at the first site and r²SCAN's one or two highest tops, so they can miss their own highest. It's that atom's own barrier, with no field and no other defect. The charge is the whole cell's, and the barrier has no correction for its images. The film's strain energy is that of its atoms as they stand, with the guest taken away, over the untouched film. Its lasting change compares the last site with the first, each emptied and relaxed. Two of the film's atoms count as bonded up to 0.33 Å over their covalent radii's sum, unless both are Si, Ge, B or P and they share two or more N, O or C neighbours. A bond is listed as broken or made only if their distance also changes by over 0.5 Å, and a metal's contacts with metals, Si or Ge aren't listed.", "this_charge's_mean_energy_over_the_stablest_at_mid-gap_eV": {"r²SCAN": 0.0, "HSE06": 0.0}, "mean_barrier_eV": {"r²SCAN": 4.17, "r²SCAN+rVV10": 4.16, "PBEsol": 3.98, "HSE06": 4.27, "DD-PBE0": 4.54}, "methods_spread_percent_of_r²SCAN's": 13, "methods_agree_on_the_cells'_order": true, "rates": {"about": "log₁₀ of the rate a second of such a move, from each method's mean barrier, with an assumed prefactor of 10¹³ a second, no field, and the film and the charge unchanged. An error of 0.2 eV is 1.5 powers of ten at 400 °C.", "100 °C": {"r²SCAN": -43.3, "r²SCAN+rVV10": -43.2, "PBEsol": -40.8, "HSE06": -44.7, "DD-PBE0": -48.3, "r²SCAN's_slowest_and_fastest_cells": [-48.2, -38.5]}, "400 °C": {"r²SCAN": -18.2, "r²SCAN+rVV10": -18.1, "PBEsol": -16.8, "HSE06": -19.0, "DD-PBE0": -21.0, "r²SCAN's_slowest_and_fastest_cells": [-21.0, -15.5]}}, "by_cell": {"cell 1": {"search": "421 pulls (44 of them drawing together atoms of the film that had lost a bond) and 18 bands met 314 sites and 22 converged saddles, in 27,099 force calls, of which the last 7,586 gained little or nothing.", "barrier_eV": {"r²SCAN": 4.53, "r²SCAN+rVV10": 4.52, "PBEsol": 4.27, "HSE06": 4.65, "DD-PBE0": 5.07}, "r²SCAN": {"lowest_site": {"film's_bonds_changed": {"broken": {"Na–O": 51, "Si–O": 2}, "made": {"Na–O": 50, "Si–O": 2}}, "neighbours_Å": "O 1.99, O 2.11, O 2.11, O 2.13, O 2.15, O 2.35", "guest's_Bader_charge_e": 2.14, "cell's_moment_μB": 0, "film's_strain_energy_eV": 6.87, "atoms_within_3.6_Å_of_the_guest_xyz": "O -0.50 -1.22 1.49; O -1.65 1.32 0.01; O 1.12 -1.59 -0.83; O 1.29 0.91 1.42; O 0.99 1.64 -0.96; O -1.35 -0.17 -1.92; Si 1.85 1.96 0.36; Si -2.24 1.22 -1.48; Na -0.10 -3.22 0.72; Na 1.74 -0.84 2.73; Si -1.32 -1.42 2.86; Si 1.00 -2.63 -2.07; Si -0.75 -0.51 -3.42"}, "highest_top": {"distance_from_the_lowest_site_Å": 7.3, "film's_bonds_changed_since_then": {"broken": {"Na–O": 38, "Si–O": 1}, "made": {"Na–O": 42, "Si–O": 1}}, "neighbours_Å": "O 1.93, O 1.99, O 2.00, O 2.39, O 2.81", "guest's_Bader_charge_e": 2.07, "cell's_moment_μB": 0, "lowest_empty_level": {"over_the_film's_valence_edge_eV": 2.33, "share_on_the_guest": 0.64}, "film's_strain_energy_eV": 6.58, "atoms_within_3.6_Å_of_the_guest_xyz": "O -1.13 -0.48 -1.49; O 0.47 1.93 -0.15; O 0.03 -1.32 1.51; O 1.32 -1.91 -0.55; Si 0.21 -2.64 0.54; O -0.98 1.77 1.95; Na -0.60 1.77 -2.12; Si 0.42 2.44 1.37; Si -2.24 -1.54 -0.84; O -1.17 -2.77 -0.37; O -2.89 -0.87 0.41; O 1.64 1.65 2.16; O 1.16 0.92 -3.11; Na 0.17 -2.33 -2.55; Na -0.50 0.21 3.51"}, "hops": [{"top_eV": 2.43, "top_is": "the highest point of a pull or a band, as no saddle converged", "neighbours_at_the_top_Å": "O 1.98, O 2.04, O 2.14, O 2.14, O 2.28, O 2.35", "next_site_eV": 0.47, "neighbours_there_Å": "O 2.03, O 2.04, O 2.11, O 2.12, O 2.12, O 2.39", "guest_moves_Å": 0.3, "film's_largest_move_Å": 1.2, "lesser_sites_passed": 1}, {"top_eV": 3.97, "neighbours_at_the_top_Å": "O 2.03, O 2.06, O 2.09, O 2.14, O 2.17, O 2.48", "next_site_eV": 1.33, "neighbours_there_Å": "O 2.00, O 2.08, O 2.10, O 2.11, O 2.13, O 2.51", "guest_moves_Å": 0.4, "film's_largest_move_Å": 2.8, "lesser_sites_passed": 2}, {"top_eV": 4.19, "top_is": "the highest point of a pull or a band, as no saddle converged", "neighbours_at_the_top_Å": "O 1.97, O 2.04, O 2.14, O 2.33, O 2.34, O 2.69", "next_site_eV": 2.53, "neighbours_there_Å": "O 2.01, O 2.03, O 2.08, O 2.13, O 2.29", "guest_moves_Å": 3.8, "film's_largest_move_Å": 3.2, "lesser_sites_passed": 6}, {"top_eV": 4.53, "neighbours_at_the_top_Å": "O 1.93, O 1.99, O 2.00, O 2.39, O 2.81", "next_site_eV": 1.72, "neighbours_there_Å": "O 1.93, O 1.97, O 1.98, O 2.21, O 2.24", "guest_moves_Å": 4.4, "film's_largest_move_Å": 4.4, "lesser_sites_passed": 7}, {"top_eV": 3.99, "top_is": "the highest point of a pull or a band, as no saddle converged", "neighbours_at_the_top_Å": "O 1.92, O 1.94, O 1.95, O 2.21, O 2.29", "next_site_eV": 1.14, "neighbours_there_Å": "O 1.94, O 1.96, O 1.99, O 2.19, O 2.24", "guest_moves_Å": 0.1, "film's_largest_move_Å": 2.6}, {"top_eV": 2.74, "neighbours_at_the_top_Å": "O 1.92, O 1.96, O 2.04, O 2.07", "next_site_eV": 1.91, "neighbours_there_Å": "O 1.98, O 1.99, O 2.12, O 2.12, O 2.32", "guest_moves_Å": 3.2, "film's_largest_move_Å": 3.4, "lesser_sites_passed": 4}], "film's_bonds_changed_at_the_end": {"broken": {"Na–O": 41, "Si–O": 1}, "made": {"Na–O": 43, "Si–O": 1}}, "lasting_change_in_the_film_eV": -0.34}}, "cell 2": {"search": "642 pulls (20 of them drawing together atoms of the film that had lost a bond) and 11 bands met 395 sites and 46 converged saddles, in 36,770 force calls, of which the last 8,731 gained little or nothing. It had gone on from a lower site that was found after it first ended.", "barrier_eV": {"r²SCAN": 3.81, "r²SCAN+rVV10": 3.8, "PBEsol": 3.69, "HSE06": 3.9, "DD-PBE0": 4.01}, "r²SCAN": {"lowest_site": {"film's_bonds_changed": {"broken": {"Na–O": 32, "Si–O": 1}, "made": {"Na–O": 29, "Si–O": 1}}, "neighbours_Å": "O 2.02, O 2.04, O 2.04, O 2.07, O 2.16", "guest's_Bader_charge_e": 2.14, "cell's_moment_μB": 0, "film's_strain_energy_eV": 6.73, "atoms_within_3.6_Å_of_the_guest_xyz": "O -1.94 0.54 -0.22; O 1.29 -0.84 1.34; O 0.70 1.80 0.66; O 0.65 0.17 -1.96; O -0.29 -1.92 -0.95; Si 0.21 -1.35 -2.36; Si 1.71 2.85 -0.01; Na -0.67 1.96 -2.60; Na 3.26 0.45 0.90; Si 1.31 -1.54 2.77; Si -3.25 0.85 -1.07; Na -2.52 0.72 2.42"}, "highest_top": {"distance_from_the_lowest_site_Å": 4.5, "film's_bonds_changed_since_then": {"broken": {"Na–O": 16}, "made": {"Na–O": 15}}, "neighbours_Å": "O 1.87, O 1.97, O 2.18, O 2.19", "guest's_Bader_charge_e": 2.14, "cell's_moment_μB": 0, "lowest_empty_level": {"over_the_film's_valence_edge_eV": 0.94, "share_on_the_guest": 0.74}, "film's_strain_energy_eV": 6.03, "atoms_within_3.6_Å_of_the_guest_xyz": "O 1.77 0.27 -0.52; O -0.19 -1.93 0.39; O -0.69 2.05 0.25; O -1.99 0.34 -0.84; Si -2.33 1.93 -0.30; Na 0.33 1.32 -3.06; Si -0.73 -2.87 1.58; Si -2.47 -0.41 -2.26; O -1.23 -0.36 -3.21; Si 3.18 1.02 -0.98; Si 0.14 3.52 0.31; Na -1.68 1.83 2.58"}, "hops": [{"top_eV": 3.34, "neighbours_at_the_top_Å": "O 1.93, O 1.95, O 2.01, O 2.64", "next_site_eV": 2.19, "neighbours_there_Å": "O 1.98, O 2.01, O 2.18, O 2.28, O 2.36", "guest_moves_Å": 3.5, "film's_largest_move_Å": 3.5, "lesser_sites_passed": 2}, {"top_eV": 3.81, "neighbours_at_the_top_Å": "O 1.87, O 1.97, O 2.18, O 2.19", "next_site_eV": 1.91, "neighbours_there_Å": "O 1.94, O 1.94, O 2.04, O 2.05", "guest_moves_Å": 3.6, "film's_largest_move_Å": 3.2, "lesser_sites_passed": 6}, {"top_eV": 3.51, "top_is": "the highest point of a pull or a band, as no saddle converged", "neighbours_at_the_top_Å": "O 1.92, O 1.95, O 2.04, O 2.29, O 2.89", "next_site_eV": 1.84, "neighbours_there_Å": "O 1.93, O 1.96, O 2.04, O 2.05", "guest_moves_Å": 0.0, "film's_largest_move_Å": 1.2}, {"top_eV": 3.45, "neighbours_at_the_top_Å": "O 1.94, O 1.96, O 2.01, O 2.23", "next_site_eV": 1.76, "neighbours_there_Å": "O 2.03, O 2.04, O 2.04, O 2.08, O 2.39", "guest_moves_Å": 2.2, "film's_largest_move_Å": 1.9, "lesser_sites_passed": 5}, {"top_eV": 3.26, "neighbours_at_the_top_Å": "O 1.95, O 2.01, O 2.04, O 2.23, O 2.55", "next_site_eV": 1.21, "neighbours_there_Å": "O 2.03, O 2.04, O 2.07, O 2.08, O 2.10, O 2.85", "guest_moves_Å": 3.6, "film's_largest_move_Å": 5.4, "lesser_sites_passed": 5}, {"top_eV": 2.27, "neighbours_at_the_top_Å": "O 1.95, O 1.98, O 2.00, O 2.04, O 2.85, Na 3.28", "next_site_eV": 1.51, "neighbours_there_Å": "O 1.98, O 2.01, O 2.01, O 2.05, O 2.34", "guest_moves_Å": 1.5, "film's_largest_move_Å": 2.0}], "film's_bonds_changed_at_the_end": {"broken": {"Na–O": 36, "Si–O": 1}, "made": {"Na–O": 35, "Si–O": 1}}, "lasting_change_in_the_film_eV": 0.76}}}, "run_times": ["further relaxations at one charge, in r²SCAN at the searches' cutoff, in our DFT code, 2 runs (109 atoms): 80 to 81 s each on one H100.", "a stretch of the search for hops, in r²SCAN at the searches' cutoff, in our DFT code, 6 runs (109 atoms): 305 to 2,271 s each on one H100.", "searches for saddles and their ends with a learned potential, and not DFT, 6 runs (109 atoms): 181 to 709 s each on one shared H100.", "single points in r²SCAN, with the search for lower states, in our DFT code, 9 runs (108 to 109 atoms): 112 to 518 s each on 8 vCPUs (AMD EPYC 9755).", "single points in r²SCAN, then r²SCAN+rVV10, then PBEsol, with the search for lower states, in our DFT code, 4 runs (109 atoms): 109 to 168 s each on 8 vCPUs (AMD EPYC 9755).", "single points in HSE06, then DD-PBE0, with the search for lower states, in our DFT code, 4 runs (109 atoms): 15 to 25 s each on one H100.", "relaxations of the film with the guest taken out, in r²SCAN at the searches' cutoff, in our DFT code, 3 runs (108 atoms): 287 to 649 s each on 4 vCPUs (AMD EPYC 9755)."]}